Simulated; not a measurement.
{"formula": "K2CdBr2F2", "space_group": "I4/mmm", "property": "relaxed structure and formation energy", "method": {"name": "r²SCAN+rVV10", "program": "dft"}, "notes": ["A learned potential took the relaxation's first steps, and DFT finished it. No distortion of lower symmetry was looked for, except any that an order of spins or orbitals brings, so the crystal may be unstable against one.", "The hull is built from a list of measured and predicted phases of these elements, in the same method. Most of those were relaxed by a learned potential and then loosely by DFT, which in a few left the potential's cell as it was.", "The formation energy is relative to bcc K, hcp Cd, solid Br₂ and F₂ molecules.", "Our list of phases has no other structure of this formula, so none was compared.", "The gap of a halide in r²SCAN+rVV10 is typically 25 to 35% too narrow, by our tests."], "values": {"formation_energy_eV_per_atom": -2.231, "energy_above_hull_meV_per_atom": 0, "cohesive_energy_eV_per_atom": 3.36, "band_gap_eV": 3.93, "gap_is_direct": false, "least_direct_gap_eV": 3.97, "density_g_per_cm3": 3.98, "volume_Å3_per_atom": 23.14, "magnetic_order": "none", "dimensions_of_bonding": 3, "is_polar": false, "nearest_neighbours_Å": {"Cd–F": 2.26, "Cd–Br": 2.67, "K–F": 2.94}, "neighbours": {"K": "4 F at 2.94 Å and 5 Br (4 at 3.29 and 1 at 3.37 Å)", "Cd": "4 F at 2.26 Å and 2 Br at 2.67 Å [CdF₄Br₂ octahedron]", "Br": "1 Cd at 2.67 Å and 5 K (4 at 3.29 and 1 at 3.37 Å)", "F": "2 Cd at 2.26 Å (180° apart) and 4 K at 2.94 Å"}, "shortest_distances_of_other_pairs_Å": {"K–Cd": 3.71, "K–K": 3.76}, "lowest_mixture_of_other_formulas": [{"formula": "KBr", "space_group": "Fm-3m", "share_of_atoms": 0.571, "formation_energy_eV_per_atom": -1.979, "structure_is_from": "the Materials Project"}, {"formula": "CdF2", "space_group": "Fm-3m", "share_of_atoms": 0.429, "formation_energy_eV_per_atom": -2.529, "structure_is_from": "the Materials Project"}], "energy_above_that_mixture_meV_per_atom": -16}, "structure": {"cell": {"a": 4.521, "c": 15.849}, "sites": [["K", "4e", 0, 0, 0.3815], ["Cd", "2a", 0, 0, 0], ["Br", "4e", 0, 0, 0.1686], ["F", "4c", 0, 0.5, 0]], "relaxed_in": "r²SCAN+rVV10", "before_relaxation": {"source": "a calculated one from the Alexandria database", "space_group": "I4/mmm", "cell": {"a": 4.642, "c": 16.428}, "sites": [["K", "4e", 0, 0, 0.3805], ["Cd", "2a", 0, 0, 0], ["Br", "4e", 0, 0, 0.1647], ["F", "4c", 0, 0.5, 0]]}}, "notes_on_the_results": {"notes": ["Through its 2 Br and 4 F, Cd shares corners with 4 Cd (Cd–F–Cd 180°). That count leaves out K.", "The relaxed crystal is itself among the listed phases, one from Alexandria.", "No moments survive from a start with parallel spins.", "The band gap is indirect, from the zone-boundary point k = (0, 0, 1) to Γ. The least direct gap lies at Γ. Here k is in the reciprocal axes of the conventional cell."], "on_the_method": {"known_error": "On compounds with a large volume per atom in our tests, it missed measured formation enthalpies by 0.06 eV per atom and volumes by 1.7% on average. Its competing phases and elements may have used any of our builds. Put on one zero, their energies agreed within 0.13 meV per atom in nine of ten, but about one magnetic run in fifty ended in another state."}}, "run_times": {"relaxation_and_ground_state": ["The learned potential PET-MAD, first guess at the structure, which DFT may not use (7 atoms): 11 s on 4 vCPUs (AMD EPYC).", "r²SCAN+rVV10 single point, 2 runs (7 atoms): 6 s (75 k-points, spin-polarised) and 8 s (243 k-points) on 4 vCPUs (Intel Xeon).", "r²SCAN+rVV10 relaxation (7 atoms, 75 k-points, 5 steps): 10 s on 4 vCPUs (Intel Xeon).", "r²SCAN+rVV10 single point with band energies, 2 runs (7 atoms, 75 k-points): 5 s (bands at 6 k-points) and 9 s (bands at 55 k-points) on 4 vCPUs (Intel Xeon).", "Together these used 3.3 vCPU-minutes."]}}